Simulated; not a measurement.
{"formula": "Zr6O", "space_group": "P-31m", "property": "shifts of the vibrations at Γ with pressure", "method": {"name": "harmonic modes at Γ, from force constants by perturbation theory in r²SCAN, in cells with 2% less and more volume, with the shape and atoms relaxed", "program": "The DFT code, with our own scripts for the modes and their slopes", "known_error": "In our only test on a metal, Sb, the slope was nearly twice the measured one, while in 14 insulators without moments, half of 62 measured slopes, all under 10 cm⁻¹ per GPa, were met within 0.4."}, "notes": ["A Grüneisen parameter is −d ln ν/d ln V, and a slope is that times the frequency over the bulk modulus, both at zero pressure and 0 K.", "In our tests, two codes' Grüneisen parameters differed by up to 0.15 for lines above 170 cm⁻¹, and mostly by up to 0.4 for those from 90 to 150, and none under 90 was compared. For a line near 90 cm⁻¹ that pressure softens fast, they were −5.9 and −4.4.", "In our tests on 20 non-magnetic metals in r²SCAN, 1.5 times the k-points along each axis changed the highest line's Grüneisen parameter by 3% or less in 18, and by 10 and 14% in the other two.", "The k-points can move a metal's low modes far: in our tests a denser mesh raised one by half in one metal, and made a large imaginary one real in another."], "caution": "Some of these results are doubtful; see the notes after them.", "values": {"highest_mode_slope_cm-1_per_GPa": 5.8, "highest_mode_gruneisen_parameter": 1.69, "least_gruneisen_parameter_of_modes_from_50_cm-1": 0.3, "modes": [{"frequency_cm-1": 98, "symmetry": "Eg", "allowed_in": "Raman", "gruneisen_parameter": 0.3, "slope_cm-1_per_GPa": 0.2, "kinetic_energy_and_motion": "Zr 100%; turns Zr₆O groups"}, {"frequency_cm-1": 144, "symmetry": "Eu", "allowed_in": "infrared", "gruneisen_parameter": 0.8, "slope_cm-1_per_GPa": 1.0, "kinetic_energy_and_motion": "Zr 96%; bends Zr₆O groups"}, {"frequency_cm-1": 148, "symmetry": "Eg", "allowed_in": "Raman", "gruneisen_parameter": 1.3, "slope_cm-1_per_GPa": 1.7, "kinetic_energy_and_motion": "Zr 100%; bends Zr₆O groups"}, {"frequency_cm-1": 161, "symmetry": "Eu", "allowed_in": "infrared", "gruneisen_parameter": 1.3, "slope_cm-1_per_GPa": 1.9, "kinetic_energy_and_motion": "Zr 100%; bends Zr₆O groups"}, {"frequency_cm-1": 163, "symmetry": "A2g", "allowed_in": "neither Raman nor infrared", "gruneisen_parameter": 1.4, "slope_cm-1_per_GPa": 1.9, "kinetic_energy_and_motion": "Zr 100%; turns Zr₆O groups"}, {"frequency_cm-1": 175, "symmetry": "Eg", "allowed_in": "Raman", "gruneisen_parameter": 1.87, "slope_cm-1_per_GPa": 2.8, "kinetic_energy_and_motion": "Zr 100%; stretches Zr–O antisymmetrically"}, {"frequency_cm-1": 178, "symmetry": "A1g", "allowed_in": "Raman", "gruneisen_parameter": 2.36, "slope_cm-1_per_GPa": 3.6, "kinetic_energy_and_motion": "Zr 100%; bends Zr₆O groups"}, {"frequency_cm-1": 195, "symmetry": "A2u", "allowed_in": "infrared", "gruneisen_parameter": 0.82, "slope_cm-1_per_GPa": 1.4, "kinetic_energy_and_motion": "Zr 98%; bends Zr₆O groups"}, {"frequency_cm-1": 201, "symmetry": "A1u", "allowed_in": "neither Raman nor infrared", "gruneisen_parameter": 1.51, "slope_cm-1_per_GPa": 2.6, "kinetic_energy_and_motion": "Zr 100%; bends Zr₆O groups"}, {"frequency_cm-1": 245, "symmetry": "A1g", "allowed_in": "Raman", "gruneisen_parameter": 1.36, "slope_cm-1_per_GPa": 2.9, "kinetic_energy_and_motion": "Zr 100%; stretches Zr–O symmetrically"}, {"frequency_cm-1": 398, "symmetry": "Eu", "allowed_in": "infrared", "gruneisen_parameter": 1.79, "slope_cm-1_per_GPa": 6.1, "kinetic_energy_and_motion": "O 93%; stretches Zr–O antisymmetrically"}, {"frequency_cm-1": 400, "symmetry": "A2u", "allowed_in": "infrared", "gruneisen_parameter": 1.69, "slope_cm-1_per_GPa": 5.8, "kinetic_energy_and_motion": "O 95%; stretches Zr–O antisymmetrically"}], "bulk_modulus_GPa": 116, "percent_change_of_axes_for_1_percent_of_volume": {"a": 0.34, "c": 0.32}}, "structure": {"cell": {"a": 5.649, "c": 5.183}, "sites": [["Zr", "6k", 0.3303, 0, 0.2535], ["O", "1a", 0, 0, 0]], "relaxed_in": "r²SCAN", "starting_structure": "a calculated one, made by putting other elements into a structure from the Materials Project or the Crystallography Open Database and relaxing it with the learned potential PET-OMat"}, "ground_state": {"method": "r²SCAN", "program": "dft", "energy_above_hull_meV_per_atom": 15, "magnetic_order": "none"}, "notes_on_the_results": {"notes": ["If it's really a metal, free electrons largely hide the infrared lines.", "A separate calculation of its harmonic spectrum, by frozen waves, found no imaginary mode at its own wavevectors.", "The remaining notes are on the crystal's structure and ground state.", "The crystal lies 15 meV per atom above another structure of this formula, one built by analogy with a form of Ti₆O, in space group P-31c."]}, "run_times": {"this_property": ["r²SCAN relaxation in a fixed cell, 5 runs (7 atoms, 768 k-points): from 8 s (1 step) to 13 s (4 steps) on 16 vCPUs, summing to 55 s.", "r²SCAN DFPT Γ-point phonons with their ground state, 3 runs (7 atoms, 768 k-points): 5.3 to 6.5 min each on 16 vCPUs (AMD EPYC), summing to 17 min.", "Together these used 4.9 vCPU-hours."]}}